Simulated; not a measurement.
{"formula": "Li2ZnSiTe4", "space_group": "I-4", "property": "refractive index and optical absorption", "method": {"name": "r²SCAN+rVV10 by independent particles, moved to HSE06's gap, without excitons, local fields, phonons or spin–orbit coupling", "program": "dft", "known_error": "In our tests on 54 crystals with direct gaps over 1.2 eV, it missed the refractive index measured below the gap by 3% on average, while Abbe numbers were about a quarter too high, and absorption near the edge was often only half the measured."}, "notes": ["If p, d or f levels of Te form a band edge, spin–orbit coupling mixes them, which can brighten a weak or forbidden transition, though not one that parity forbids.", "The onsets share the error of HSE06's gap. In our tests on 150 semiconductors to which it gave 1 to 4 eV, HSE06 missed the measured gap by 0.3 eV on average, and was up to about 1 eV too narrow in ionic ones.", "Coordinates of k are in the reciprocal axes of the conventional cell.", "The remaining notes are on the crystal's structure and ground state.", "The gap in r²SCAN+rVV10 is typically 20 to 30% too narrow, by our tests.", "With spin–orbit coupling a gap in r²SCAN+rVV10 is usually too narrow, so it needn't be nearer the real one than the gap without."], "caution": "Some of these results are doubtful; see the notes after them.", "values": {"refractive_index_at_long_wavelengths": 2.54, "electronic_permittivity": 6.44, "refractive_index_at_589_nm": 2.77, "refractive_index_at_589_nm_by_polarisation": {"across c": 2.75, "along c": 2.81}, "birefringence_at_long_wavelengths": 0.029, "birefringence_at_589_nm": 0.059, "abbe_number": null, "onset_of_direct_absorption_at_1_per_μm_eV": 2.88, "onset_above_band_gap_eV": 0.53, "onset_of_direct_absorption_at_10_per_μm_eV": 2.99, "direct_absorption_at_589_nm_per_μm": 0, "efficiency_of_an_ideal_solar_cell_0.5_μm_thick_by_direct_absorption_percent": 5.7}, "structure": {"cell": {"a": 6.333, "c": 11.489}, "sites": [["Li", "2a", 0, 0, 0], ["Li", "2c", 0, 0.5, 0.25], ["Zn", "2b", 0, 0, 0.5], ["Si", "2d", 0, 0.5, 0.75], ["Te", "8g", 0.227, 0.2631, 0.6258]], "relaxed_in": "r²SCAN+rVV10", "starting_structure": "a calculated one from the Alexandria database"}, "ground_state": {"method": "r²SCAN+rVV10", "program": "dft", "energy_above_hull_meV_per_atom": 3, "magnetic_order": "none"}, "notes_on_the_results": {"notes": ["Every transition is moved up by 0.47 eV, which makes the least direct gap 2.64 eV, as in HSE06. The band gap in HSE06 is 2.35 eV, and without phonons nothing is absorbed between the two.", "The transition across r²SCAN+rVV10's least direct gap, at the zone-boundary point k = (0.5, 0.5, 0), is weak: its Kane energy 2|p|²/m is 0.16 eV, as a mean over polarisations (0.24 across c and 0.00 along c). The first transition at that point whose mean Kane energy is 1 eV or more lies 0.71 eV higher.", "The polarisations' onsets lie close together: their spread, from where one reaches 1 per μm to where all do, is 0.07 eV.", "Up to 10 eV, the mean ε₂, smoothed by 0.1 eV, has peaks of 3.7 at 3.2 eV and 11 at 4.8 eV.", "The mean index rises by 0.2364 from 656 to 486 nm, for an Abbe number of 7.5, which doesn't count, since the crystal absorbs at or near those wavelengths.", "Sunlight (AM1.5G) offers 8.2 mA/cm² above the band gap of 2.35 eV, of which a film 500 nm thick on a mirror, with no reflection at its front, absorbs 3.1 by direct transitions. With only the radiative loss of a perfect absorber with that gap, a film's efficiency would be 5.7%.", "Spin–orbit coupling, which is left out, narrows the least direct gap by 0.10 eV, and may move the onsets by as much."]}, "run_times": {"this_property": ["HSE06 single point with band energies (8 atoms, 4×4×4 k-mesh, bands at 2 k-points): 14 s on 16 vCPUs (Intel Xeon).", "r²SCAN+rVV10 single point with independent-particle optics (8 atoms, 75 k-points, 85 bands, k·p interpolation between the k-points): 40 s on 4 vCPUs (AMD EPYC).", "r²SCAN+rVV10 single point with independent-particle optics (8 atoms, 75 k-points, 1 k-point for the optics, 16 empty bands): 34 s on 4 vCPUs (AMD EPYC).", "Together these used 8.7 vCPU-minutes."]}}